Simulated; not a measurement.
{"formula": "Ba3SrCa2Te6", "space_group": "C2/m", "property": "orbital make-up of the electronic states", "method": {"name": "r²SCAN+rVV10, with Löwdin's projections of the states", "program": "our DFT code", "known_error": "In our tests on 61 crystals, our DFT code and VASP agreed within 0.05 eV on a centre and 1 point on a share nine times in ten, but another choice of orbitals often changes a share by 10 to 60% of itself, and typically moves a centre by 0.1 eV, or by 0.3 for an early metal's d and 0.7 for a metal's p."}, "notes": ["Our DFT code projects the states on free atoms' orbitals, made orthogonal by Löwdin's method, and our own script averages over energy, so counts and shares are approximate.", "A shell's centre is the mean energy of the middle 80% of its filled states, over all its element's atoms, and its marks are the means around their 10% and 90% points. Its count includes its share of the bonds, so a formally empty shell has one too.", "Energies are from the valence-band top, and states are counted down to −17 eV. A shell may have gaps between its marks, so its centre is a mean and needn't be a level. Weight in a distant band can pull a mark far out, and the centre too.", "The shares of the highest filled and the lowest empty state are means over any states that are degenerate with them. Those within 0.3 eV can differ, since a flatter band nearby can outweigh that state.", "The rest of the states lies in shells that aren't named, such as most elements' outer s, or in no orbital, as between the atoms. Most metals' empty p shells aren't projected on, so their neighbours' counts and shares take in part of that weight.", "The empty d shells of Ba, Sr and Ca are projected on for the shares, and not for the counts.", "The d shells of Ba, Sr and Ca are wide enough to take in part of the neighbours' states, so their weight in the filled states can be too high.", "These states are calculated without spin–orbit coupling, which would split Ba 5p and Te 5p.", "The remaining notes are on the crystal's structure and ground state.", "The gap in r²SCAN+rVV10 is typically 20 to 30% too narrow, by our tests.", "With spin–orbit coupling a gap in r²SCAN+rVV10 is usually too narrow, so it needn't be nearer the real one than the gap without."], "structure": {"cell": {"a": 20.774, "b": 4.76, "c": 9.539, "beta": 103.43}, "sites": [["Ba", "2a", 0, 0, 0], ["Ba", "4i", 0.3341, 0, 0.6678], ["Sr", "2c", 0, 0, 0.5], ["Ca", "4i", 0.3321, 0, 0.165], ["Te", "4i", 0.1645, 0, 0.5994], ["Te", "4i", 0.1722, 0, 0.0693], ["Te", "4i", 0.4934, 0, 0.2552]], "relaxed_in": "r²SCAN+rVV10", "starting_structure": "a calculated one from the Alexandria database"}, "values": {"filled_shells": {"Ba 5p": {"electrons_per_atom": 6.0, "centre_eV": -12.72, "lower_mark_eV": -12.9, "upper_mark_eV": -12.2}, "Te 5s": {"electrons_per_atom": 1.8, "centre_eV": -9.63, "lower_mark_eV": -10.2, "upper_mark_eV": -9.5}, "Te 5p": {"electrons_per_atom": 5.4, "centre_eV": -1.26, "lower_mark_eV": -2.2, "upper_mark_eV": -0.6}}, "shares_within_0.3_eV_of_the_valence_band_top_percent": {"Te 5p": 92, "Ba 5d": 3, "Ca 3d": 1, "Sr 4d": 1, "the rest": 2}, "shares_within_0.3_eV_of_the_conduction_band_bottom_percent": {"Ba 5d": 60, "Ca 3d": 20, "Sr 4d": 14, "Te 5p": 3, "the rest": 4}, "shares_of_the_highest_filled_state_percent": {"Te 5p": 98, "the rest": 2}, "shares_of_the_lowest_empty_state_percent": {"Ba 5d": 62, "Ca 3d": 20, "Sr 4d": 14, "the rest": 3}}, "ground_state": {"method": "r²SCAN+rVV10", "program": "our DFT code", "energy_above_hull_meV_per_atom": 23, "magnetic_order": "none"}, "notes_on_the_results": {"notes": ["The highest energy at which Ba 5p holds most of the states is −12.51 eV, and the next band begins 2.30 eV above that."]}, "run_times": {"this_property": ["Our DFT code, r²SCAN+rVV10 single point with density of states, 2 runs (12 atoms, 108 k-points, 864-point k-mesh for the density of states): 66 to 90 s each on 16 vCPUs (AMD EPYC).", "Of these, the runs added for the analysis of the shells (methods run: r²SCAN+rVV10) used 24 vCPU-minutes.", "Of these, the runs added for the analysis of the band edges (methods run: r²SCAN+rVV10) used 18 vCPU-minutes.", "A calculation may also rest on runs that weren't added for it."]}}